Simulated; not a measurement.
{"formula": "TaCoSn", "space_group": "F-43m", "property": "dielectric response", "method": {"name": "r²SCAN perturbation theory, at 0 K", "program": "dft", "known_error": "In our tests against measurements, in r²SCAN, electronic permittivities over 5, in transition metals' compounds, were typically 16% too high (12 crystals), and static ones from 20 to 40 were 16% off (20, mostly measured at room temperature)."}, "notes": ["In our tests on crystals that have gaps under 1.5 eV and no Pb or Bi, the electronic permittivity was up to 40% off.", "The indices and the reflectance, at normal incidence, hold well below the gap and above the vibrations, and the polarisability is by Clausius and Mossotti's relation.", "The listed frequencies are harmonic, at Γ and transverse, with each degenerate set given once. Stability away from Γ wasn't calculated.", "The static permittivity is for a cell that keeps its shape, so it leaves out any part from a piezoelectric strain.", "The values leave out spin–orbit coupling.", "The remaining notes are on the crystal's structure and ground state.", "In an intermetallic compound, boride, carbide or silicide of a transition metal, the gap in r²SCAN can be too wide as well as too narrow."], "caution": "Some of these results are doubtful; see the notes after them.", "structure": {"cell": {"a": 5.919}, "sites": [["Ta", "4a", 0, 0, 0], ["Co", "4c", 0.25, 0.25, 0.25], ["Sn", "4b", 0.5, 0.5, 0.5]], "relaxed_in": "r²SCAN", "starting_structure": "a calculated one from the Materials Cloud three-dimensional crystals database, as copied in the data set Massive Atomic Diversity"}, "values": {"static_permittivity": 29.5, "electronic_permittivity": 19.4, "ionic_permittivity": 10.1, "refractive_index": 4.4, "principal_refractive_indices": [4.402, 4.402, 4.402], "birefringence": 0.0, "reflectance_below_the_gap": 0.397, "electronic_polarisability_Å3_per_formula_unit": 10.6, "static_permittivity_tensor": [[29.5, 0, 0], [0, 29.5, 0], [0, 0, 29.5]], "electronic_permittivity_tensor": [[19.4, 0, 0], [0, 19.4, 0], [0, 0, 19.4]], "born_charges_e": [{"site": "Ta", "mean": 4.04}, {"site": "Co", "mean": -5.75}, {"site": "Sn", "mean": 1.71}], "infrared_active_frequencies_cm-1": [184, 261], "permittivity_that_each_adds": [1.4, 8.7], "other_optical_frequencies_cm-1": [], "highest_polar_longitudinal_frequency_cm-1": 316}, "ground_state": {"method": "r²SCAN", "program": "dft", "energy_above_hull_meV_per_atom": 0, "magnetic_order": "none"}, "notes_on_the_results": {"notes": ["The k-mesh may be coarse for the vibrations. It wasn't refined further, since a small error in their forces would change the static permittivity by under 4%.", "Of the 10.1 that the ions add to the mean permittivity, 8.70 comes from the vibration at 261 cm⁻¹ (kinetic energy 80% Co and 16% Sn) and 1.40 from that at 184 cm⁻¹ (51% Sn and 46% Ta). The polar vibrations' mean frequency, weighted by what each adds and taken over inverse squares, is 244 cm⁻¹.", "The lowest optical vibration's kinetic energy is 51% Sn and 46% Ta, and the highest one's 80% Co and 16% Sn."]}, "run_times": {"this_property": ["r²SCAN DFPT Γ-point phonons, permittivity and Born charges with their ground state (3 atoms, 7×7×7 k-mesh, 7×7×7 k-mesh for the density and further k-points of its own for the field's response): 10 s on 4 vCPUs (Intel Xeon)."]}}